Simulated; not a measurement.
{"formula": "Tl2UPuO6", "space_group": "Fm-3m", "property": "band gap", "method": {"name": "HSE06, without phonons or spin–orbit coupling", "program": "dft", "known_error": "We have no test on such magnets, and in our tests on four magnetic dioxides of actinides HSE06 missed the measured gap by 0.3 eV on average."}, "notes": ["The least direct gap is taken within one spin.", "Spin–orbit coupling, which is left out, may narrow this gap.", "In our tests on 202 insulators with thallium, it took 0.15 eV off the gap in the median, and up to 1.0.", "HSE06 with spin–orbit coupling isn't set up here for magnets.", "The remaining notes are on the crystal's structure and ground state.", "A partly filled 5f shell has several states in r²SCAN, and a calculation can end in one that is up to 0.1 eV per atom above the lowest, with another gap and another ranking of the magnetic orders.", "r²SCAN puts the filled 5f levels of plutonium too high and the empty ones too low, so the real gap may be much wider than r²SCAN's, as it was by 1.5 to 2 eV in our tests of three dioxides.", "The ground state's two gaps alone don't show whether spin–orbit coupling has inverted the bands.", "r²SCAN can choose the wrong magnetic order, or give one to a crystal that really has none."], "caution": "The crystal's structure or ground state is in some doubt; see the notes after the results.", "values": {"band_gap_eV": 2.6, "gap_type": "between opposite spins", "valence_top_at": "X", "conduction_bottom_at": "Γ", "least_direct_gap_eV": 2.76, "least_direct_gap_at": "X", "band_gap_with_spin_orbit_eV": null}, "structure": {"cell": {"a": 8.663}, "sites": [["Tl", "8c", 0.25, 0.25, 0.25], ["U", "4a", 0, 0, 0], ["Pu", "4b", 0.5, 0.5, 0.5], ["O", "24e", 0.2417, 0, 0]], "relaxed_in": "r²SCAN", "starting_structure": "a calculated one from the Alexandria database"}, "ground_state": {"method": "r²SCAN", "program": "dft", "energy_above_hull_meV_per_atom": 64, "band_gap_eV": 0.99, "band_gap_with_spin_orbit_eV": 0.69, "magnetic_order": "ferromagnetic"}, "notes_on_the_results": {"notes": ["The valence top is in the minority spin, and the conduction bottom in the other.", "The remaining notes are on the crystal's structure and ground state.", "The ground state's moments on plutonium are the spins alone, without the orbital moments that spin–orbit coupling brings. The real moments on plutonium, and their order, may be quite different, or they may vanish.", "A distortion to a lower symmetry strains the crystal by up to 0.7% and shifts atoms by up to 0.03 Å, which is averaged out in the structure that is given."]}, "run_times": {"this_property": ["HSE06 single point with band energies, 2 runs (10 atoms, 48 k-points, bands at 4 k-points, spin-polarised): 2.8 to 3.9 min each on 16 vCPUs (Intel Xeon).", "PBEsol+U single point, 2 runs (10 atoms, 16 k-points, spin-polarised): 11 to 20 s each on 4 vCPUs (Intel Xeon).", "PBEsol+U search for the lowest filling of the orbitals (10 atoms, 16 k-points, spin-polarised, light settings): 1.8 min on 4 vCPUs (Intel Xeon).", "Together these used 2.0 vCPU-hours."]}}